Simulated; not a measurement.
{"subject": "A step of wet etching: the Si–Si bond of SiF₃–SiH₂BH₃⁻, attacked in water by HO₂⁻, as an oxidant, with 3 further water molecules", "context": "The cluster is a free molecule that stands for one site of boron-doped silicon, with no lattice to hold it. The etchant is met in the SC-1 clean. Clusters and etchants are crossed systematically, so this needn't be a workable etch, and one step's rate isn't a film's etch rate.", "cluster_smiles": "[BH3-][SiH2:2][Si:1](F)(F)F", "etchant_smiles": "[O-:3][OH:4]", "numbered_atoms": "1 is the centre, 2 leaves it, and 3 or an atom like it attacks, and parts from 4. Protons on N, O, S and halogens are free to move, so the names are of the starting forms.", "total_charge": -2, "method": {"search": "A learned potential (OrbMol-v2), with a correction for the solvent that we fitted to DFT, searched at random for the complexes, intermediates and saddles, with protons passing directly or by way of the other molecules. It kept only paths on which the named etchant breaks the named bond, though a water may bind the centre too, and which leave the cluster's other bonds whole. So an attack by another of the molecules, on another bond or on a capping group may be faster. Most of that search ran on a quicker network that we taught to copy the potential, which then refined the lowest. All structures are closed shells, so no path by way of radicals, or of the solid's own electrons and holes, was searched.", "structures_and_vibrations": "B3LYP-D4 in PySCF, in a C-PCM continuum of water with SMD's radii (but at least 2 Å for metals), then converged the lowest candidates, followed each saddle downhill to both its ends by relaxations in short steps, and gave the vibrations, by differences of its forces. Its basis is def2-SVP on H to F, and def2-TZVP on heavier atoms without the main groups' f functions, with diffuse functions on N, chalcogens and halogens. Every structure, vibration and energy here is from DFT or beyond. ", "energies": "Final energies are single points by PySCF, in the def2-TZVPD basis with density fitting, in SMD's continuum of water at 25 °C, with SMD18's radii for Br and I and at least 2 Å for each metal. Elements past Kr have def2's scalar-relativistic core potentials, and there is no other relativity, no spin–orbit coupling and no counterpoise correction. The second continuum is C-PCM, with 1.2 times the van der Waals radii (1.32 Å for H, and at least 2.4 Å for metals) and no surface tensions. The values in a vacuum are on the same structures. There most ions with two or more negative charges don't bind their last electrons, which only the basis holds in. CCSD(T) is a composite estimate of its basis limit in a vacuum, with ωB97M-V's solvation energy added: Hartree–Fock in quadruple zeta, MP2's correlation extrapolated from triple and quadruple zeta (both by PySCF), and Psi4's DLPNO-CCSD(T) less its local MP2 in triple zeta, with its normal cut-offs, but for a tight one on pairs and looser ones on triples. The bases are jun-cc-pV(n+d)Z for H, B to F and Al to Cl, cc-pwCVnZ for the d block, and aug-cc-pwCVnZ less its highest diffuse shell for the heavier p block, with core potentials from Cu on. The d block's outer cores and the heavier p block's d shells are correlated, and other cores are frozen. On 14 small reactions of ours, the local approximation was 0.014 eV (0.6% of their mean size) from canonical CCSD(T) on average, and at most 0.04 eV (3%), and bound every complex a little too weakly.", "charges_and_bond_orders": "Charges, Wiberg's bond orders (both in intrinsic atomic orbitals) and frontier levels are ωB97M-V's in SMD. Atoms are numbered by their lines in that point's own structure, and angles are in degrees.", "free_energies": "A free energy adds to each method's energy the zero-point and thermal terms of a rigid rotor and harmonic oscillator, with Grimme's free-rotor entropy for soft modes, at 1 mol/L. Each state is the lowest arrangement that was found for it, with no symmetry number or entropy of conformers, so values are for one bond. Changes of conformer and of hydrogen bonds, the moves of protons away from an intermediate's centre or within the reactants' and products' complexes, and a metal's uptake of water are all taken to be fast.", "barriers_and_rates": "The barrier is the largest rise in free energy along the path, from the separate reactants, their complex, or any intermediate that is reached before that rise's top. B3LYP-D4, with estimated thermal terms, judges which minima off the path are so reached. But where such a minimum seemed deep enough to raise the barrier, and its way in lay within about 30 kJ/mol of that top, ωB97M-V at 25 °C settles it for all methods. Every method's barrier is along the path that is lowest by ωB97M-V, which needn't be its own lowest. Rates are Eyring's, with no tunnelling or recrossing. The continuum is that of pure water at 25 °C at every temperature, which is a rough stand-in for a hot or concentrated bath, and its own entropy is counted in the energy. Bringing molecules together costs a gas's entropy here, so a barrier from the separate reactants probably grows too fast with temperature, by roughly 15 kJ/mol in 100 K, and these rates give no reliable activation energy."}, "known_errors": "These calculations missed their check against measurements, in every method. On 31 measured rates of molecules in water, ωB97M-V's barriers are 13 kJ/mol (17%) off on average, which is over a hundredfold in rate. It orders 49 of 53 clearly different pairs of molecules' rates rightly, but its differences are about as far off as the measured ones are large. Against 19 etch rates of Si, Ge and their compounds, each taken as one site's barrier, it's 27 kJ/mol (30%) off, and orders only 16 of 21 clear pairs rightly, so it doesn't predict selectivities. Its 22 activation energies are 30 kJ/mol (51%) too low on average. No molecule tested an oxidation, fluoride's attack on Si, or any bond of Si or Ge but Si–O, and nothing tested HfO₂, ZrO₂, a low-k film or any III–V compound but AlN. For Si–Si and Si–H bonds, ωB97M-V's barriers are 4 kJ/mol (5%) off on average against five etch rates of silicon, in baths with no oxidant. In our oxidations by peroxides, ωB97M-V is on average 14 kJ/mol (about 12% of the barrier) above CCSD(T) at 100 highest saddles whose O–O is over 1.7 Å, by up to 49, but on average level with it at 292 shorter ones. So a barrier with a long O–O is probably too high, and its choice between two mechanisms with unlike O–O lengths is unreliable. The products' complex is the lowest oxidised form that was found, which may lie further steps beyond the last saddle. In our own tests, three new searches in place of the one, with an earlier and less thorough way of following them up, moved 102 barriers by 4 kJ/mol (6%) on average, 13 of them by over 10, and by at most 26. Converging and vibrating the structures again in a triple-zeta basis on every atom moved 21 smaller cases' barriers by 1.2 kJ/mol (1.4%) on average, and by at most 4. The forces leave out the grid's response. Adding it, on a finer grid, moved 34 structures' free energies by 0.3 kJ/mol on average (0.4% of a typical barrier), and by at most 3.", "separate_reactants": {"about": "The zero of every level is the cluster alone at 1 mol/L, and the etchant together with its waters at 1 mol/L, each in the continuum. The etchant's waters are arranged as in a further search, for forms with fewer hydrogen bonds, whose softer vibrations lower the free energy. ", "cluster": {"centre": "Si3", "centre's_charge": 1.64, "centre's_neighbours": [{"atoms": "Si3–Si2", "group": "SiH₂(B), which leaves", "length_ang": 2.332, "bond_order": 0.93, "charge": 0.29}, {"atoms": "Si3–F4", "group": "F", "length_ang": 1.619, "bond_order": 0.63, "charge": -0.59, "hydrogen_bonds_accepted": 0, "angle_from_the_leaving_atom": 114}, {"atoms": "Si3–F5", "group": "F", "length_ang": 1.62, "bond_order": 0.63, "charge": -0.59, "hydrogen_bonds_accepted": 0, "angle_from_the_leaving_atom": 118}, {"atoms": "Si3–F6", "group": "F", "length_ang": 1.619, "bond_order": 0.63, "charge": -0.59, "hydrogen_bonds_accepted": 0, "angle_from_the_leaving_atom": 114}], "highest_filled_eV": -9.076, "lowest_empty_eV": 0.891}, "etchant_with_its_waters": {"molecules": "HO₂⁻ + 3 H₂O", "highest_filled_eV": -8.871, "imaginary_modes_counted_as_real_per_cm": ["54i"]}}, "mechanism": "oxidation in several steps", "lowest_path_found": [{"point": "the reactants' complex", "molecules": "BSi₂H₅F₃⁻ + HO₂⁻ + 3 H₂O", "free_energy_at_25_C_kJ_per_mol": {"ωB97M-V": 36.5, "PBE0-D3(BJ)": 36.5, "r²SCAN-D4": 33.5, "LC-ωPBE-D3(BJ)": 40.5, "CCSD(T)": 38.3, "ωB97M-V in C-PCM": 43.0}, "energy_without_thermal_terms_by_ωB97M-V_kJ_per_mol": -25.4, "centre": "Si3", "centre's_charge": 1.63, "centre's_neighbours": [{"atoms": "Si3–Si2", "group": "SiH₂(B), which leaves", "length_ang": 2.335, "bond_order": 0.93, "charge": 0.29}, {"atoms": "Si3–F4", "group": "F", "length_ang": 1.623, "bond_order": 0.61, "charge": -0.57, "hydrogen_bonds_accepted": 1, "angle_from_the_leaving_atom": 116}, {"atoms": "Si3–F5", "group": "F", "length_ang": 1.619, "bond_order": 0.63, "charge": -0.58, "hydrogen_bonds_accepted": 0, "angle_from_the_leaving_atom": 116}, {"atoms": "Si3–F6", "group": "F", "length_ang": 1.616, "bond_order": 0.63, "charge": -0.59, "hydrogen_bonds_accepted": 0, "angle_from_the_leaving_atom": 115}]}, {"point": "held point 1", "what": "No lower saddle was found for this part, in which Si3–O7 forms. In its place this is the structure relaxed with Si3–O7 held apart, from which DFT falls to the bonded side when it's let go.", "force_left_on_that_bond_eV_per_ang": 0.0, "free_energy_at_25_C_kJ_per_mol": {"ωB97M-V": 41.5, "PBE0-D3(BJ)": 43.0, "r²SCAN-D4": 37.6, "LC-ωPBE-D3(BJ)": 46.0, "CCSD(T)": 42.8, "ωB97M-V in C-PCM": 47.3}, "energy_without_thermal_terms_by_ωB97M-V_kJ_per_mol": -22.7, "centre": "Si3", "centre's_charge": 1.62, "centre's_neighbours": [{"atoms": "Si3–Si2", "group": "SiH₂(B), which leaves", "length_ang": 2.333, "bond_order": 0.93, "charge": 0.3}, {"atoms": "Si3–F4", "group": "F", "length_ang": 1.623, "bond_order": 0.62, "charge": -0.59, "hydrogen_bonds_accepted": 0, "angle_from_the_leaving_atom": 110}, {"atoms": "Si3–F5", "group": "F", "length_ang": 1.619, "bond_order": 0.63, "charge": -0.58, "hydrogen_bonds_accepted": 0, "angle_from_the_leaving_atom": 119}, {"atoms": "Si3–F6", "group": "F", "length_ang": 1.615, "bond_order": 0.63, "charge": -0.58, "hydrogen_bonds_accepted": 0, "angle_from_the_leaving_atom": 117}, {"atoms": "Si3–O7", "group": "O(O)", "length_ang": 3.37, "bond_order": 0.03, "charge": -0.55, "hydrogen_bonds_accepted": 3, "angle_from_the_leaving_atom": 82}]}, {"point": "intermediate 1", "what": "an adduct", "molecules": "BSi₂H₆O₂F₃²⁻ + 3 H₂O", "free_energy_at_25_C_kJ_per_mol": {"ωB97M-V": -2.7, "PBE0-D3(BJ)": 1.2, "r²SCAN-D4": -10.1, "LC-ωPBE-D3(BJ)": 5.1, "CCSD(T)": 1.0, "ωB97M-V in C-PCM": -4.0}, "energy_without_thermal_terms_by_ωB97M-V_kJ_per_mol": -86.3, "centre": "Si3", "centre's_charge": 1.6, "centre's_neighbours": [{"atoms": "Si3–Si2", "group": "SiH₂(B), which leaves", "length_ang": 2.358, "bond_order": 0.88, "charge": 0.24}, {"atoms": "Si3–F4", "group": "F", "length_ang": 1.728, "bond_order": 0.48, "charge": -0.66, "hydrogen_bonds_accepted": 0, "angle_from_the_leaving_atom": 90}, {"atoms": "Si3–F5", "group": "F", "length_ang": 1.658, "bond_order": 0.58, "charge": -0.61, "hydrogen_bonds_accepted": 0, "angle_from_the_leaving_atom": 131}, {"atoms": "Si3–F6", "group": "F", "length_ang": 1.668, "bond_order": 0.56, "charge": -0.6, "hydrogen_bonds_accepted": 1, "angle_from_the_leaving_atom": 122}, {"atoms": "Si3–O8", "group": "O(O)", "length_ang": 1.794, "bond_order": 0.54, "charge": -0.56, "hydrogen_bonds_accepted": 1, "angle_from_the_leaving_atom": 88}]}, {"point": "saddle 1", "what": "Between the two ends of its descents, Si2–O8 forms, Si3–Si2 breaks, O7–O8 breaks and H23 moves from O11 to O7.", "unstable_mode_per_cm": "471i", "that_mode_mostly_changes": ["O7–O8", "Si2–O8"], "free_energy_at_25_C_kJ_per_mol": {"ωB97M-V": 38.0, "PBE0-D3(BJ)": 27.4, "r²SCAN-D4": -9.2, "LC-ωPBE-D3(BJ)": 62.2, "CCSD(T)": 28.7, "ωB97M-V in C-PCM": 34.6}, "energy_without_thermal_terms_by_ωB97M-V_kJ_per_mol": -35.3, "centre": "Si3", "centre's_charge": 1.69, "centre's_neighbours": [{"atoms": "Si3–Si2", "group": "SiH₂(B), which leaves", "length_ang": 2.445, "bond_order": 0.68, "charge": 0.31}, {"atoms": "Si3–F4", "group": "F", "length_ang": 1.66, "bond_order": 0.56, "charge": -0.59, "hydrogen_bonds_accepted": 1, "angle_from_the_leaving_atom": 134}, {"atoms": "Si3–F5", "group": "F", "length_ang": 1.691, "bond_order": 0.51, "charge": -0.64, "hydrogen_bonds_accepted": 0, "angle_from_the_leaving_atom": 89}, {"atoms": "Si3–F6", "group": "F", "length_ang": 1.644, "bond_order": 0.58, "charge": -0.61, "hydrogen_bonds_accepted": 0, "angle_from_the_leaving_atom": 122}, {"atoms": "Si3–O8", "group": "O(O)", "length_ang": 1.692, "bond_order": 0.68, "charge": -0.61, "hydrogen_bonds_accepted": 0, "angle_from_the_leaving_atom": 75}], "other_changing_bonds": [{"atoms": "Si2–O8", "length_ang": 2.597, "bond_order": 0.17}, {"atoms": "O7–O8", "length_ang": 1.684, "bond_order": 0.72}]}, {"point": "the products' complex", "molecules": "BSi₂H₆O₂F₃²⁻ + 3 H₂O", "free_energy_at_25_C_kJ_per_mol": {"ωB97M-V": -561.6, "PBE0-D3(BJ)": -531.9, "r²SCAN-D4": -551.3, "LC-ωPBE-D3(BJ)": -550.5, "CCSD(T)": -566.4, "ωB97M-V in C-PCM": -566.2}, "energy_without_thermal_terms_by_ωB97M-V_kJ_per_mol": -650.0, "centre": "Si3", "centre's_charge": 1.99, "centre's_neighbours": [{"atoms": "Si3–Si2", "group": "SiH₂(B)(O), which leaves", "length_ang": 3.094, "bond_order": 0, "charge": 0.94}, {"atoms": "Si3–F4", "group": "F", "length_ang": 1.649, "bond_order": 0.59, "charge": -0.61, "hydrogen_bonds_accepted": 0}, {"atoms": "Si3–F5", "group": "F", "length_ang": 1.715, "bond_order": 0.5, "charge": -0.66, "hydrogen_bonds_accepted": 0}, {"atoms": "Si3–F6", "group": "F", "length_ang": 1.705, "bond_order": 0.49, "charge": -0.65, "hydrogen_bonds_accepted": 0}, {"atoms": "Si3–O7", "group": "O(Si)", "length_ang": 1.652, "bond_order": 0.7, "charge": -1.01, "hydrogen_bonds_accepted": 1}, {"atoms": "Si3–O9", "group": "OH", "length_ang": 1.684, "bond_order": 0.68, "charge": -0.89, "hydrogen_bonds_accepted": 1}]}], "barrier": {"at_25_C_kJ_per_mol": {"ωB97M-V": 41.5, "PBE0-D3(BJ)": 43.0, "r²SCAN-D4": 37.6, "LC-ωPBE-D3(BJ)": 62.2, "CCSD(T)": 42.8, "ωB97M-V in C-PCM": 47.3}, "range_over_the_methods_kJ_per_mol": 24.6, "that_range_as_percent_of_ωB97M-V's_barrier": 59, "by_ωB97M-V_it_runs": "from the separate reactants to held point 1", "its_parts_by_ωB97M-V_kJ_per_mol": {"energy_in_a_vacuum": 202.5, "the_continuum": -225.2, "zero_point_energy": 8.3, "thermal_enthalpy": -1.2, "minus_T_times_entropy": 57.1}, "the_same_rise_by_the_structures'_B3LYP-D4_kJ_per_mol": 42.4}, "rates": [{"celsius": 25, "barrier_by_ωB97M-V_kJ_per_mol": 41.5, "log10_of_the_rate_per_second_with_1_mol_per_L_of_etchant": {"ωB97M-V": 5.5, "PBE0-D3(BJ)": 5.3, "r²SCAN-D4": 6.2, "LC-ωPBE-D3(BJ)": 1.9, "CCSD(T)": 5.3, "ωB97M-V in C-PCM": 4.5}, "log10_of_the_dilute_rate_constant_from_the_separate_reactants_by_ωB97M-V_L_per_mol_s": 5.5}, {"celsius": 80, "barrier_by_ωB97M-V_kJ_per_mol": 52.1, "log10_of_the_rate_per_second_with_1_mol_per_L_of_etchant": {"ωB97M-V": 5.2, "PBE0-D3(BJ)": 4.9, "r²SCAN-D4": 5.8, "LC-ωPBE-D3(BJ)": 1.9, "CCSD(T)": 5.0, "ωB97M-V in C-PCM": 4.3}}], "ways_into_side_wells": [{"from": "the reactants' complex", "to": "an adduct", "point": "saddle 2", "what": "Between the two ends of its descents, Si3–O9 forms and H18 moves from O9 to O7.", "unstable_mode_per_cm": "177i", "that_mode_mostly_changes": ["Si3–O9", "O7–H18"], "free_energy_at_25_C_kJ_per_mol": {"ωB97M-V": 49.1, "PBE0-D3(BJ)": 51.2, "r²SCAN-D4": 43.8, "LC-ωPBE-D3(BJ)": 54.0, "CCSD(T)": 57.0, "ωB97M-V in C-PCM": 51.6}, "energy_without_thermal_terms_by_ωB97M-V_kJ_per_mol": -23.5, "centre": "Si3", "centre's_charge": 1.59, "centre's_neighbours": [{"atoms": "Si3–Si2", "group": "SiH₂(B), which leaves", "length_ang": 2.34, "bond_order": 0.93, "charge": 0.28}, {"atoms": "Si3–F4", "group": "F", "length_ang": 1.629, "bond_order": 0.61, "charge": -0.59, "hydrogen_bonds_accepted": 0, "angle_from_the_leaving_atom": 121}, {"atoms": "Si3–F5", "group": "F", "length_ang": 1.664, "bond_order": 0.56, "charge": -0.62, "hydrogen_bonds_accepted": 0, "angle_from_the_leaving_atom": 105}, {"atoms": "Si3–F6", "group": "F", "length_ang": 1.639, "bond_order": 0.6, "charge": -0.58, "hydrogen_bonds_accepted": 1, "angle_from_the_leaving_atom": 125}, {"atoms": "Si3–O9", "group": "OH₂", "length_ang": 2.274, "bond_order": 0.23, "charge": -0.75, "hydrogen_bonds_accepted": 1, "angle_from_the_leaving_atom": 83}], "other_changing_bonds": [{"atoms": "O7–H18", "length_ang": 1.393, "bond_order": 0.29}, {"atoms": "O9–H18", "length_ang": 1.084, "bond_order": 0.57}]}], "net_reaction": {"about": "That bond's reaction with the neutral reagent, between separate molecules in the continuum with no explicit water, each at 1 mol/L but for water, which is pure. The path's own products may differ from these, as by taking up water. Against eight measured equilibria, ωB97M-V's net reactions are 28 kJ/mol (109%) too favourable for the four in which HF replaces a borate's OH, and 6 (47%) off on average for the rest.", "smiles": "OO + [BH3-][SiH2][Si](F)(F)F >> O + [BH3-][SiH2]O[Si](F)(F)F", "free_energy_at_25_C_kJ_per_mol": {"ωB97M-V": -524.7, "PBE0-D3(BJ)": -501.2, "r²SCAN-D4": -518.1, "LC-ωPBE-D3(BJ)": -515.6, "CCSD(T)": -538.8, "ωB97M-V in C-PCM": -526.0}, "energy_without_thermal_terms_by_ωB97M-V_kJ_per_mol": -540.6}, "other_saddles_or_held_points": {"about": "These are the structures' own B3LYP-D4 energies, with no thermal terms, above the reactants' complex. None is on the paths above.", "list": [{"between": ["the reactants' complex", "an adduct"], "is_a_saddle": false, "energy_kJ_per_mol": 5.9, "changing_bonds_ang": ["Si–O 3.37"]}, {"between": ["intermediate 1", "an adduct"], "is_a_saddle": true, "energy_kJ_per_mol": 30.4, "changing_bonds_ang": ["Si–O 1.88", "Si–O 1.83", "O–H 1.49", "O–H 1.40", "O–H 1.04", "O–H 1.21", "O–H 1.08", "O–H 1.21"]}, {"between": ["intermediate 1", "an adduct"], "is_a_saddle": true, "energy_kJ_per_mol": 33.3, "changing_bonds_ang": ["O–H 1.36", "O–H 1.43", "O–H 1.11", "O–H 1.37", "O–H 1.07", "O–H 1.10"]}]}, "starts_in_the_search": 8822, "doubts": ["With a charge of -2, the continuum's errors are likely to be much larger than usual.", "Some of these results are doubtful; see the notes after them."], "series": ["SiF₃ bound to a substituted Si, in which what changes is the group that leaves", "SiF₃–SiH₂BH₃⁻ with each etchant"], "structures_ang": {"the separate cluster": ["B 0.691 -1.728 -0.351", "Si -0.611 -0.224 -0.657", "Si -0.169 1.593 0.735", "F 1.333 2.183 0.599", "F -1.087 2.918 0.575", "F -0.286 1.270 2.318", "H 1.826 -1.302 -0.575", "H 0.404 -2.642 -1.129", "H 0.584 -2.096 0.821", "H -0.623 0.468 -1.987", "H -2.063 -0.440 -0.350"], "the reactants' complex": ["B -2.562 -0.828 -0.232", "Si -2.553 0.757 1.008", "Si -1.025 2.429 0.445", "F 0.544 2.043 0.596", "F -1.117 3.798 1.305", "F -1.124 2.961 -1.078", "O 2.261 -0.627 -0.739", "O 2.891 0.663 -0.442", "O 0.092 -0.088 -2.178", "O 4.195 -2.363 -0.380", "O 0.798 -1.289 1.366", "H -1.473 -1.402 -0.187", "H -2.779 -0.413 -1.370", "H -3.458 -1.587 0.139", "H -3.796 1.594 1.059", "H -2.190 0.561 2.449", "H 2.149 1.187 -0.092", "H 0.915 -0.294 -1.642", "H -0.644 -0.426 -1.639", "H 3.452 -1.691 -0.510", "H 4.144 -2.608 0.556", "H 1.374 -1.029 0.582", "H -0.093 -1.348 0.984"], "held point 1": ["B -2.347 -1.058 -2.072", "Si -0.441 -1.548 -1.653", "Si 0.992 0.279 -1.887", "F 1.252 0.598 -3.457", "F 2.503 0.174 -1.315", "F 0.464 1.707 -1.349", "O 0.662 0.381 1.465", "O 1.082 -0.945 1.918", "O 2.898 1.738 1.261", "O 0.238 1.617 3.773", "O -1.975 0.333 1.254", "H -2.716 -0.140 -1.337", "H -2.381 -0.690 -3.248", "H -3.044 -2.061 -1.903", "H 0.248 -2.510 -2.574", "H -0.101 -2.073 -0.292", "H 0.826 -1.512 1.168", "H 2.043 1.204 1.318", "H 3.261 1.508 0.394", "H 0.384 1.139 2.900", "H -0.681 1.422 4.008", "H -0.971 0.328 1.293", "H -2.199 0.108 0.335"], "intermediate 1": ["B 0.235 -1.313 -2.330", "Si 1.440 -1.335 -0.699", "Si 0.183 -1.536 1.287", "F -0.070 -3.215 0.965", "F 0.637 -1.918 2.834", "F -1.471 -1.320 1.305", "O -0.275 0.845 2.685", "O 0.465 0.211 1.586", "O -2.461 1.324 1.051", "O 1.233 2.420 0.261", "O -1.056 2.053 -1.217", "H 0.916 -1.199 -3.356", "H -0.558 -0.364 -2.255", "H -0.409 -2.368 -2.359", "H 2.371 -0.161 -0.577", "H 2.389 -2.503 -0.657", "H -1.088 1.150 2.208", "H -2.455 0.353 0.989", "H -2.008 1.615 0.220", "H 2.028 2.239 -0.261", "H 1.044 1.568 0.735", "H -0.201 2.260 -0.765", "H -0.889 1.193 -1.649"], "saddle 1": ["B 1.362 -0.172 -2.272", "Si -0.289 -1.295 -1.967", "Si -1.835 -0.277 -0.369", "F -1.712 0.945 0.748", "F -2.269 0.840 -1.562", "F -3.369 -0.828 -0.151", "O -1.260 -1.521 2.192", "O -0.972 -1.417 0.536", "O 1.956 1.271 0.712", "O 0.010 3.192 0.383", "O 1.068 -0.297 2.803", "H 1.889 -0.528 -3.333", "H 2.150 -0.396 -1.344", "H 1.069 1.025 -2.317", "H -0.020 -2.740 -1.670", "H -1.239 -1.396 -3.136", "H -1.175 -2.486 2.264", "H 1.627 0.685 1.437", "H 1.933 0.720 -0.097", "H -0.775 2.624 0.453", "H 0.750 2.547 0.490", "H 0.899 0.256 3.581", "H 0.203 -0.753 2.619"], "the products' complex": ["B -0.572 -1.789 1.630", "Si 0.631 -1.971 0.053", "Si 1.875 0.789 -0.586", "F 3.441 0.733 -1.098", "F 1.443 1.419 -2.122", "F 2.398 0.264 0.949", "O 0.935 -0.547 -0.832", "O -2.569 1.609 -0.444", "O 1.265 2.171 0.158", "O -1.292 -0.008 -2.372", "O -0.877 1.483 1.808", "H -0.728 -2.918 2.116", "H -0.070 -1.047 2.482", "H -1.662 -1.342 1.257", "H 1.984 -2.578 0.308", "H 0.079 -2.863 -1.028", "H -2.130 1.036 -1.110", "H 0.870 2.795 -0.469", "H -0.069 1.758 1.319", "H -1.751 -0.859 -2.432", "H -0.449 -0.207 -1.900", "H -1.999 1.547 0.355", "H -0.753 0.524 1.960"], "saddle 2": ["B 0.556 -1.797 -2.655", "Si -0.773 -2.149 -1.176", "Si -1.676 -0.172 -0.309", "F -1.718 1.187 -1.207", "F -3.321 -0.422 -0.323", "F -1.619 0.269 1.268", "O 1.544 -0.155 2.046", "O 0.574 -1.004 2.741", "O 0.516 0.409 -0.132", "O 1.115 2.360 2.859", "O 0.527 3.133 0.151", "H -0.009 -1.173 -3.558", "H 0.986 -2.876 -3.075", "H 1.492 -1.127 -2.198", "H -1.976 -2.981 -1.514", "H -0.238 -2.796 0.068", "H -0.280 -0.587 2.524", "H 0.991 0.112 0.796", "H 1.013 -0.002 -0.863", "H 1.290 1.406 2.613", "H 0.876 2.767 2.001", "H -0.380 3.433 -0.008", "H 0.510 2.164 -0.048"]}, "notes_on_the_results": {"doubts": ["The highest point of the climb is held point 1, and no saddle, so the barrier is only a rough one."]}, "run_times": ["search by a learned potential (OrbMol-v2) plus a model of solvation, 5 runs (11 to 23 atoms): 18 to 1,356 s each on 16 vCPUs (AMD EPYC, Intel Xeon).", "convergence of saddles, with the descents to their ends, by B3LYP-D4 in C-PCM water, in PySCF, 6 runs (23 atoms): 363 to 785 s each on 8 vCPUs (AMD EPYC, Intel Xeon).", "relaxation of the lowest candidates by B3LYP-D4 in C-PCM water, in PySCF, 3 runs (23 atoms): 267 to 453 s each on 8 vCPUs (AMD EPYC, Intel Xeon).", "vibrations by B3LYP-D4 in C-PCM water, in PySCF, 6 runs (23 atoms): 547 to 920 s each on 16 vCPUs (AMD EPYC, Intel Xeon).", "def2-TZVPD single points in PySCF, in four functionals in SMD water, and in ωB97M-V also in C-PCM and a vacuum, 14 runs (3 to 23 atoms): 18 to 1,346 s each on 4 vCPUs (AMD EPYC, Intel Xeon).", "relaxation of the lowest candidates by B3LYP-D4 in C-PCM water, in PySCF, 6 runs (3 to 12 atoms): 17 to 165 s each on 4 vCPUs (AMD EPYC).", "vibrations by B3LYP-D4 in C-PCM water, in PySCF, 6 runs (3 to 12 atoms): 7 to 301 s each on 4 vCPUs (AMD EPYC, Intel Xeon).", "search by a learned potential (OrbMol-v2) plus a model of solvation, with no result as it stopped with an error: 42 s on 16 vCPUs (Intel Xeon).", "search by a learned potential (OrbMol-v2) plus a model of solvation, 2 runs (3 to 4 atoms): 10 to 60 s each on 4 vCPUs (AMD EPYC)."]}